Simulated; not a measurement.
{"formula": "Pd5TlSb", "space_group": "P4/mmm", "property": "Mössbauer parameters", "of": {"nucleus": "121Sb"}, "method": {"name": "r²SCAN", "program": "dft", "known_error": "In our tests its isomer shifts missed 16 measured ones by 0.5 mm/s on average, and its quadrupole couplings missed 83 measured ones of various elements, three of them Sb's, by 10% in the median."}, "notes": ["The parameters are for atoms at rest. Velocities are for the γ ray of 37.13 keV. The coupling is eQVzz, for the ground level's tabulated quadrupole moment Q of −543 mb (Stone, IAEA, INDC(NDS)-0833, 2021).", "The isomer shift is against InSb, from the density at the nucleus by a straight line that is fitted to the measured shifts of 16 sites. In our tests that line put InSb itself at +0.47 mm/s, and not at zero. How well it ranks similar crystals hasn't been tested.", "Spin–orbit coupling is left out, which can move the gradients at and beside Tl and Sb. In our tests it moved some heavy elements' by next to nothing, and Bi's in Bi₂Se₃ by over half."], "structure": {"cell": {"a": 4.097, "c": 7.354}, "sites": [["Pd", "1a", 0, 0, 0], ["Pd", "4i", 0, 0.5, 0.274], ["Tl", "1c", 0.5, 0.5, 0], ["Sb", "1b", 0, 0, 0.5]], "relaxed_in": "r²SCAN", "starting_structure": "a calculated one from the Open Quantum Materials Database"}, "values": {"sites": {"Sb": {"isomer_shift_mm_per_s": 2.18, "quadrupole_coupling_mm_per_s": 1.69, "Vzz_1e21_V_per_m2": -3.85, "asymmetry": 0, "Vzz_axis": "along c"}}}, "ground_state": {"method": "r²SCAN", "program": "dft", "energy_above_hull_meV_per_atom": 0, "magnetic_order": "none"}, "notes_on_the_results": {"notes": ["By Löwdin's projections, Sb's valence shell holds 1.51 s and 3.34 p electrons, of which the p orbital along the axis of Vzz holds 1.15 electrons, and the two across it 1.10 each on average. These counts move charge from anions to cations, so they compare only between sites with like neighbours, and to about 0.03 electron. In our tests an imbalance of under 0.2 electron followed the gradient poorly. In a few test crystals an s electron was worth about −19 mm/s of shift, and a p electron +1."]}, "run_times": {"this_property": ["r²SCAN single point with electric field gradients (7 atoms, 3,150 k-points): 31 s on 16 vCPUs (Intel Xeon).", "r²SCAN single point with electric field gradients (7 atoms, 1,452 k-points): 29 s on 4 vCPUs (Intel Xeon).", "r²SCAN single point (7 atoms, 720 k-points): 27 s on 4 vCPUs (Intel Xeon).", "Together these used 12 vCPU-minutes."]}}